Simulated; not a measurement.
{"formula": "Mg2Pt3Si2", "space_group": "R3m", "property": "orbital make-up of the electronic states", "method": {"name": "r²SCAN, with Löwdin's projections of the states", "program": "our DFT code", "known_error": "In our tests on 61 crystals, our DFT code and VASP agreed within 0.05 eV on a centre and 1 point on a share nine times in ten, but another choice of orbitals often changes a share by 10 to 60% of itself, and typically moves a centre by 0.1 eV, or by 0.3 for an early metal's d and 0.7 for a metal's p."}, "notes": ["Our DFT code projects the states on free atoms' orbitals, made orthogonal by Löwdin's method, and our own script averages over energy, so counts and shares are approximate.", "A shell's centre is the mean energy of the middle 80% of its filled states, over all its element's atoms, and its marks are the means around their 10% and 90% points. Its count includes its share of the bonds, so a formally empty shell has one too.", "Energies are from the Fermi level, and states are counted down to −12 eV, or −17 for Si 3p. A shell may have gaps between its marks, so its centre is a mean and needn't be a level. Weight in a distant band can pull a mark far out, and the centre too.", "Densities of states are of both spins, and are converged to about 5%, except beside narrow peaks and in dips. Those at the Fermi level are averaged over about 0.1 eV, so beside a steep edge they take in its tail.", "The rest of the states lies in shells that aren't named, such as most elements' outer s, or in no orbital, as between the atoms. Most metals' empty p shells aren't projected on, so their neighbours' counts and shares take in part of that weight.", "These states are calculated without spin–orbit coupling, which would split Pt 5d."], "structure": {"cell": {"a": 4.284, "c": 20.717}, "sites": [["Mg", "3a", 0, 0, 0], ["Mg", "3a", 0, 0, 0.4826], ["Pt", "3a", 0, 0, 0.1217], ["Pt", "3a", 0, 0, 0.6175], ["Pt", "3a", 0, 0, 0.8703], ["Si", "3a", 0, 0, 0.2454], ["Si", "3a", 0, 0, 0.7411]], "relaxed_in": "r²SCAN", "starting_structure": "a calculated one from the Open Quantum Materials Database"}, "values": {"filled_shells": {"Pt 5d": {"electrons_per_atom": 9.2, "centre_eV": -4.41, "lower_mark_eV": -6.5, "upper_mark_eV": -2.4}, "Si 3p": {"electrons_per_atom": 3.2, "centre_eV": -4.57, "lower_mark_eV": -7.4, "upper_mark_eV": -1.0}}, "states_at_the_fermi_level_per_eV_per_atom": 0.51, "mean_states_per_eV_per_atom_in_ranges_from_the_fermi_level": {"−1.5 to 0 eV": 0.25, "−0.3 to 0 eV": 0.39, "0 to 0.3 eV": 0.4, "0 to 1.5 eV": 0.34}, "shares_at_the_fermi_level_percent": {"Pt 5d": 42, "Si 3p": 34, "the rest": 25}, "states_at_the_fermi_level_per_eV_per_atom_of_its_element": {"Pt 5d": 0.5, "Si 3p": 0.6}}, "ground_state": {"method": "r²SCAN", "program": "our DFT code", "energy_above_hull_meV_per_atom": 165, "magnetic_order": "none"}, "notes_on_the_results": {"notes": ["Within 1.5 eV of the Fermi level the density of states, per eV and atom and averaged over about 0.1 eV, is highest (0.55) at −0.05 eV. It stays above half of that from −0.18 to +1.18 eV. Within 1.5 eV of the Fermi level it is lowest (0.14) at −0.40 eV."]}, "run_times": {"this_property": ["Our DFT code, r²SCAN single point with density of states (7 atoms, 10×10×10 k-mesh, 18×18×18 k-mesh for the density of states): 37 s on 16 vCPUs (Intel Xeon)."]}}